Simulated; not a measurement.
{"formula": "Ta4Fe2N", "space_group": "Fd-3m", "property": "Raman spectrum", "method": {"name": "harmonic modes at Γ, from force constants by displacements in r²SCAN", "program": "The DFT code, with our own scripts for the modes and their symmetries", "known_error": "In our tests on 8 metals, half of 23 measured Raman lines were met within 2.1%, but three were 13 to 15% off."}, "notes": ["The lines' areas aren't calculated.", "Scattering by magnons is left out.", "The k-points can move a metal's low modes far: in our tests a denser mesh raised one by half in one metal, and made a large imaginary one real in another.", "The values leave out spin–orbit coupling.", "The remaining notes are on the crystal's structure and ground state.", "r²SCAN can give a metal moments that are too large, or that the real one lacks, and can choose the wrong order."], "caution": "Some of these results are doubtful; see the notes after them.", "values": {"lines_allowed_by_symmetry": 9, "strongest_line_cm-1": null, "strongest_line_percent_of_area": null, "strongest_line_efficiency_1e-9_per_cm_per_sr": null, "total_efficiency_1e-9_per_cm_per_sr": null, "lines": [{"frequency_cm-1": 119, "symmetry": "Eg", "kinetic_energy_and_motion": "Ta 100%"}, {"frequency_cm-1": 124, "symmetry": "T2g", "kinetic_energy_and_motion": "Ta 97%"}, {"frequency_cm-1": 144, "symmetry": "T2g", "kinetic_energy_and_motion": "Ta 81%, Fe 19%"}, {"frequency_cm-1": 164, "symmetry": "A1g", "kinetic_energy_and_motion": "Ta 100%"}, {"frequency_cm-1": 198, "symmetry": "T2g", "kinetic_energy_and_motion": "Ta 90%"}, {"frequency_cm-1": 214, "symmetry": "T2g", "kinetic_energy_and_motion": "Fe 69%, Ta 31%"}, {"frequency_cm-1": 231, "symmetry": "Eg", "kinetic_energy_and_motion": "Fe 100%"}, {"frequency_cm-1": 252, "symmetry": "T2g", "kinetic_energy_and_motion": "Fe 99%"}, {"frequency_cm-1": 257, "symmetry": "A1g", "kinetic_energy_and_motion": "Fe 100%"}], "optical_modes_by_where_symmetry_allows_them": {"Raman": "2A1g + 2Eg + 5T2g", "infrared": "8T1u", "neither Raman nor infrared": "4A2u + 4Eu + 3T1g + 5T2u"}}, "structure": {"origin_choice": 2, "cell": {"a": 11.626}, "sites": [["Ta", "16c", 0, 0, 0], ["Ta", "48f", 0.439, 0.125, 0.125], ["Fe", "32e", 0.2071, 0.2071, 0.2071], ["N", "16d", 0.5, 0.5, 0.5]], "relaxed_in": "r²SCAN", "starting_structure": "a calculated one from the Materials Project"}, "ground_state": {"method": "r²SCAN", "program": "dft", "energy_above_hull_meV_per_atom": 0, "magnetic_order": "ferromagnetic"}, "notes_on_the_results": {"notes": ["In r²SCAN the crystal has no gap, so any laser would be in resonance.", "A separate calculation of its harmonic spectrum, by frozen waves, found no imaginary mode at its own wavevectors."]}, "run_times": {"this_property": ["r²SCAN finite-difference Γ-point phonons with their ground state (28 atoms, 6×6×6 k-mesh, spin-polarised): 19 min on 16 vCPUs (AMD EPYC)."]}}